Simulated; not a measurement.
{"formula": "Rb2FeSbF6", "space_group": "I4/mmm", "property": "refractive index and optical absorption", "method": {"name": "r²SCAN+U by independent particles, moved to HSE06's gap, without excitons, local fields, phonons or spin–orbit coupling", "program": "dft", "known_error": "We have no test on magnets, and in our tests on 54 other crystals with direct gaps over 1.2 eV, it missed the refractive index measured below the gap by 3% on average."}, "notes": ["In a magnet one shift for all transitions is crude, and those within an ion's own shell, which colour many such crystals, are missing. If p, d or f levels of Sb form a band edge, spin–orbit coupling mixes them, which can brighten a weak or forbidden transition, though not one that parity forbids.", "The onsets share the error of HSE06's gap. In our tests on 44 magnetic insulators of 3d metals, HSE06 missed the measured gap, mostly an edge of absorption, by 0.7 eV on average, and was usually too wide.", "The remaining notes are on the crystal's structure and ground state.", "In our tests on five chlorides and bromides, the gap in r²SCAN with a U was up to 1.5 eV too narrow. We have tested no fluoride, whose gap may be several eV too narrow.", "r²SCAN+U can choose the wrong magnetic order, or give one to a crystal that really has none."], "caution": "Some of these results are doubtful; see the notes after them.", "values": {"refractive_index_at_long_wavelengths": 1.64, "electronic_permittivity": 2.68, "refractive_index_at_589_nm": 1.71, "refractive_index_at_589_nm_by_polarisation": {"across c": 1.72, "along c": 1.7}, "birefringence_at_long_wavelengths": 0.029, "birefringence_at_589_nm": 0.038, "abbe_number": null, "onset_of_direct_absorption_at_1_per_μm_eV": 2.15, "onset_above_band_gap_eV": 0.07, "onset_of_direct_absorption_at_10_per_μm_eV": 3.6, "direct_absorption_at_589_nm_per_μm": 0.087, "efficiency_of_an_ideal_solar_cell_0.5_μm_thick_by_direct_absorption_percent": 4.7}, "structure": {"cell": {"a": 6.085, "c": 10.063}, "sites": [["Rb", "4d", 0, 0.5, 0.25], ["Fe", "2a", 0, 0, 0], ["Sb", "2b", 0, 0, 0.5], ["F", "4e", 0, 0, 0.1939], ["F", "8h", 0.247, 0.247, 0]], "relaxed_in": "r²SCAN+U (U = 2.5 eV on Fe)", "starting_structure": "a calculated one from the Alexandria database"}, "ground_state": {"method": "r²SCAN+U", "program": "dft", "energy_above_hull_meV_per_atom": 215, "magnetic_order": "antiferromagnetic"}, "notes_on_the_results": {"notes": ["Every transition is moved up by 0.55 eV, which makes the least direct gap 2.10 eV, as in HSE06. That is also its band gap, to within 0.02 eV.", "The transition across r²SCAN+U's least direct gap is forbidden or nearly so: its Kane energy 2|p|²/m is under 0.01 eV. No transition at that point up to 3.0 eV higher has a mean Kane energy of 1 eV.", "The polarisations' onsets lie close together: their spread, from where one reaches 1 per μm to where all do, is 0.07 eV.", "Up to 9 eV, the mean ε₂, smoothed by 0.1 eV, has peaks of 0.85 at 3.7 eV, 1.9 at 5.4 eV, 2.2 at 7.0 eV and 1.6 at 8.5 eV.", "Light of 589 nm lies above the direct gap, so the index there is the real part of a complex one, which we haven't tested and which can change fast with the wavelength. The mean index rises by 0.0222 from 656 to 486 nm, for an Abbe number of 32.3, which doesn't count, since the crystal absorbs at or near those wavelengths.", "Sunlight (AM1.5G) offers 12.8 mA/cm² above the band gap of 2.09 eV, of which a film 500 nm thick on a mirror, with no reflection at its front, absorbs 2.9. With only the radiative loss of a perfect absorber with that gap, a film's efficiency would be 4.7%.", "The order of its spins splits polarisations that the given structure makes alike, so the spread of the onsets is unsure, and the birefringence may owe something to that order."]}, "run_times": {"this_property": ["HSE06 single point with band energies (20 atoms, 36 k-points, bands at 5 k-points, spin-polarised): 71 s on 16 vCPUs (Intel Xeon).", "r²SCAN+U single point with independent-particle optics (20 atoms, 108 k-points, 175 bands, k·p interpolation between the k-points, spin-polarised): 77 s on 16 vCPUs (Intel Xeon).", "r²SCAN+U single point with independent-particle optics (20 atoms, 108 k-points, 1 k-point for the optics, 42 empty bands, spin-polarised): 50 s on 16 vCPUs (Intel Xeon).", "Together these used 53 vCPU-minutes."]}}